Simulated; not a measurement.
{"formula": "Ti5WZn4", "space_group": "P4/mmm", "property": "orbital make-up of the electronic states", "method": {"name": "r²SCAN, with Löwdin's projections of the states", "program": "our DFT code", "known_error": "In our tests on 61 crystals, our DFT code and VASP agreed within 0.05 eV on a centre and 1 point on a share nine times in ten, but another choice of orbitals often changes a share by 10 to 60% of itself, and typically moves a centre by 0.1 eV, or by 0.3 for an early metal's d and 0.7 for a metal's p."}, "notes": ["Our DFT code projects the states on free atoms' orbitals, made orthogonal by Löwdin's method, and our own script averages over energy, so counts and shares are approximate.", "A shell's centre is the mean energy of the middle 80% of its filled states, over all its element's atoms, and its marks are the means around their 10% and 90% points. Its count includes its share of the bonds, so a formally empty shell has one too.", "In our tests against measurement (in arXiv:1505.05245 and arXiv:2007.11150), r²SCAN put the d states of Zn and Cd 1.6 to 3.2 eV too high.", "Energies are from the Fermi level, and states are counted down to −17 eV. A shell may have gaps between its marks, so its centre is a mean and needn't be a level. Weight in a distant band can pull a mark far out, and the centre too.", "Densities of states are of both spins, and are converged to about 5%, except beside narrow peaks and in dips. Those at the Fermi level are averaged over about 0.1 eV, so beside a steep edge they take in its tail.", "The rest of the states lies in shells that aren't named, such as most elements' outer s, or in no orbital, as between the atoms. Most metals' empty p shells aren't projected on, so their neighbours' counts and shares take in part of that weight.", "These states are calculated without spin–orbit coupling, which would split W 5d."], "caution": "The crystal's structure or ground state is in some doubt; see the notes after the results.", "values": {"filled_shells": {"Ti 3d": {"electrons_per_atom": 3.1, "centre_eV": -1.52, "lower_mark_eV": -4.2, "upper_mark_eV": -0.4}, "W 5d": {"electrons_per_atom": 5.2, "centre_eV": -1.83, "lower_mark_eV": -3.6, "upper_mark_eV": -0.6}, "Zn 3d": {"electrons_per_atom": 9.9, "centre_eV": -7.3, "lower_mark_eV": -7.6, "upper_mark_eV": -7.0}}, "states_at_the_fermi_level_per_eV_per_atom": 0.51, "mean_states_per_eV_per_atom_in_ranges_from_the_fermi_level": {"−1.5 to 0 eV": 0.93, "−0.3 to 0 eV": 0.55, "0 to 0.3 eV": 0.57, "0 to 1.5 eV": 0.89}, "shares_at_the_fermi_level_percent": {"Ti 3d": 72, "W 5d": 10, "Zn 3d": 1, "the rest": 17}, "states_at_the_fermi_level_per_eV_per_atom_of_its_element": {"Ti 3d": 0.74, "W 5d": 0.54, "Zn 3d": 0.01}}, "structure": {"cell": {"a": 3.181, "c": 15.409}, "sites": [["Ti", "1a", 0, 0, 0], ["Ti", "2g", 0, 0, 0.1991], ["Ti", "2g", 0, 0, 0.4031], ["W", "1d", 0.5, 0.5, 0.5], ["Zn", "2h", 0.5, 0.5, 0.0989], ["Zn", "2h", 0.5, 0.5, 0.3014]], "relaxed_in": "r²SCAN", "starting_structure": "a calculated one from the Alexandria database"}, "ground_state": {"method": "r²SCAN", "program": "our DFT code", "energy_above_hull_meV_per_atom": 24, "magnetic_order": "antiferromagnetic"}, "notes_on_the_results": {"notes": ["Within 1.5 eV of the Fermi level the density of states, per eV and atom and averaged over about 0.1 eV, is highest (1.36) at the upper end of that range. Within 1.5 eV of the Fermi level it is lowest (0.49) at −0.10 eV.", "The remaining notes are on the crystal's structure and ground state.", "Only some starts reach its moments, and DFT often gives such a metal moments that the real one lacks, so this one's may not be real.", "In its magnetic order, a distortion strains the crystal by up to 0.9%, which is averaged out in the structure that is given."]}, "run_times": {"this_property": ["Our DFT code, r²SCAN single point with density of states (20 atoms, 396 k-points, 2,541-point k-mesh for the density of states, spin-polarised): 10 min on 16 vCPUs (AMD EPYC)."]}}